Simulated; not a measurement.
{"formula": "YTaON2", "space_group": "P-1", "property": "relaxed structure and formation energy", "method": {"name": "r²SCAN", "program": "dft", "known_error": "On compounds other than oxides and halides in our tests, it missed measured formation enthalpies by 0.06 eV per atom and volumes by 1.6% on average. Its competing phases and elements may have used any of our builds. Put on one zero, their energies agreed within 0.13 meV per atom in nine of ten, but about one magnetic run in fifty ended in another state."}, "notes": ["A learned potential took the relaxation's first steps, and DFT finished it. No distortion of lower symmetry was looked for, except any that an order of spins or orbitals brings, so the crystal may be unstable against one.", "The values with spin–orbit coupling rest on a further run, with no atom moved. All the others leave it out.", "The hull is built from a list of measured and predicted phases of these elements, in the same method. Most of those were relaxed by a learned potential and then loosely by DFT, which in a few left the potential's cell as it was.", "In our tests the cohesive energies of 22 transition metals missed by 0.4 eV per atom on average, and a compound carries its elements' errors in proportion.", "A label such as Y1 counts that element's sites, in the structure's order.", "The formation energy is relative to hcp Y (ferromagnetic in r²SCAN, unlike the real metal; the moments lower that metal by about 40 meV per Y atom), bcc Ta, O₂ molecules and N₂ molecules.", "The gap in r²SCAN is typically 20 to 30% too narrow, by our tests."], "values": {"formation_energy_eV_per_atom": -2.235, "energy_above_hull_meV_per_atom": 14, "cohesive_energy_eV_per_atom": 7.13, "band_gap_eV": 1.9, "gap_is_direct": false, "least_direct_gap_eV": 2.09, "density_g_per_cm3": 8.46, "volume_Å3_per_atom": 12.31, "magnetic_order": "none", "formation_energy_with_spin_orbit_eV_per_atom": -2.232, "band_gap_with_spin_orbit_eV": 1.84, "least_direct_gap_with_spin_orbit_eV": 2.03, "dimensions_of_bonding": 3, "is_polar": false, "nearest_neighbours_Å": {"Ta–N": 1.96, "Ta–O": 2.09, "Y–O": 2.25, "Y–N": 2.32}, "neighbours": {"Y1": "7 N at 2.32 to 2.86 Å and 1 O at 2.52 Å [1 more O at 3.29 Å]", "Y2": "3 O (1 at 2.27, 1 at 2.29 and 1 at 2.87 Å) and 5 N at 2.36 to 2.86 Å [1 more N at 3.27 Å]", "Y3": "3 O (1 at 2.30, 1 at 2.35 and 1 at 2.88 Å) and 5 N (4 at 2.36 to 2.52 and 1 at 2.86 Å) [1 more O at 3.26 Å]", "Y4": "3 O (1 at 2.25, 1 at 2.41 and 1 at 2.58 Å) and 5 N at 2.36 to 2.76 Å [2 more N at 3.32 to 3.35 Å]", "Ta1, Ta2, Ta3 and Ta4": "4 N at 1.96 to 2.16 Å and 2 O at 2.09 to 2.21 Å [TaN₄O₂ octahedron, angles 82 to 97°]", "O1": "2 Ta at 2.15 Å and 3 Y (1 at 2.29, 1 at 2.52 and 1 at 2.87 Å)", "O2 and O3": "2 Ta at 2.13 to 2.21 Å and 2 Y at 2.25 to 2.41 Å", "O4": "2 Ta at 2.09 and 2.18 Å and 3 Y (1 at 2.30, 1 at 2.58 and 1 at 2.88 Å)", "N1, N5 and N8": "2 Ta at 1.97 to 2.10 Å (147 to 160° apart) and 3 Y at 2.36 to 2.86 Å", "N2 and N6": "2 Ta at 1.96 to 2.00 Å (146° apart) and 2 Y at 2.32 to 2.50 Å", "N3 and N4": "2 Ta at 1.99 to 2.16 Å and 3 Y (2 at 2.32 to 2.52 and 1 at 2.84 to 2.86 Å)", "N7": "2 Ta at 1.99 and 2.11 Å (147° apart) and 3 Y (1 at 2.36, 1 at 2.68 and 1 at 2.74 Å)"}, "shortest_distances_of_other_pairs_Å": {"Y–Ta": 3.18, "Y–Y": 3.73, "Ta–Ta": 3.79}, "lowest_mixture_of_other_formulas": [{"formula": "YTa2N4", "space_group": "Cmcm", "share_of_atoms": 0.467, "formation_energy_eV_per_atom": -1.567, "structure_is_from": "OQMD"}, {"formula": "Y2O3", "space_group": "Ia-3", "share_of_atoms": 0.333, "formation_energy_eV_per_atom": -3.871, "structure_is_from": "the Materials Project"}, {"formula": "Ta3N5", "space_group": "Cmcm", "share_of_atoms": 0.178, "formation_energy_eV_per_atom": -1.274, "structure_is_from": "the Materials Project"}, {"formula": "N2", "space_group": "Pa-3", "share_of_atoms": 0.022, "formation_energy_eV_per_atom": -0.016, "structure_is_from": "the Materials Project"}], "energy_above_that_mixture_meV_per_atom": 14}, "measured": ["Measured on YTaN2O (alloy, Pnma): band gap 2.1 eV (diffuse reflectance)."], "structure": {"cell": {"a": 7.886, "b": 7.895, "c": 7.917, "alpha": 89.99, "beta": 88.04, "gamma": 89.89}, "sites": [["Y", "2i", 0.0181, 0.2506, 0.0371], ["Y", "2i", 0.0334, 0.2457, 0.518], ["Y", "2i", 0.4542, 0.7471, 0.9813], ["Y", "2i", 0.4762, 0.7509, 0.4709], ["Ta", "2i", 0.2359, 0.4941, 0.7556], ["Ta", "2i", 0.2492, 0.4884, 0.2593], ["Ta", "2i", 0.2551, 0.0142, 0.7544], ["Ta", "2i", 0.2623, 0.0086, 0.2415], ["O", "2i", 0.0008, 0.9347, 0.7044], ["O", "2i", 0.2136, 0.7503, 0.325], ["O", "2i", 0.3262, 0.7459, 0.7172], ["O", "2i", 0.4988, 0.5656, 0.2031], ["N", "2i", -0.0002, 0.5564, 0.7015], ["N", "2i", 0.1762, 0.2488, 0.7844], ["N", "2i", 0.1997, 0.9401, 0.003], ["N", "2i", 0.2097, 0.556, 0.9989], ["N", "2i", 0.2893, 0.0455, 0.5021], ["N", "2i", 0.292, 0.2508, 0.1866], ["N", "2i", 0.3048, 0.4498, 0.4993], ["N", "2i", 0.4987, 0.0568, 0.7977]], "relaxed_in": "r²SCAN", "before_relaxation": {"source": "a calculated one from the Open Quantum Materials Database", "space_group": "P-1", "cell": {"a": 7.89, "b": 7.897, "c": 7.939, "alpha": 89.99, "beta": 87.98, "gamma": 89.89}, "sites": [["Y", "2i", 0.0189, 0.2524, 0.0371], ["Y", "2i", 0.0372, 0.2486, 0.5178], ["Y", "2i", 0.4556, 0.7497, 0.9814], ["Y", "2i", 0.4775, 0.7524, 0.4701], ["Ta", "2i", 0.2381, 0.4948, 0.755], ["Ta", "2i", 0.2489, 0.4906, 0.2583], ["Ta", "2i", 0.2539, 0.013, 0.7546], ["Ta", "2i", 0.2608, 0.0083, 0.2418], ["O", "2i", 0.0016, 0.932, 0.7042], ["O", "2i", 0.2116, 0.7515, 0.3263], ["O", "2i", 0.3281, 0.7458, 0.717], ["O", "2i", 0.499, 0.5689, 0.2042], ["N", "2i", 0.0002, 0.5552, 0.7015], ["N", "2i", 0.177, 0.2489, 0.7855], ["N", "2i", 0.1987, 0.9392, 0.0033], ["N", "2i", 0.2104, 0.5572, 0.9999], ["N", "2i", 0.2897, 0.0467, 0.502], ["N", "2i", 0.2916, 0.2517, 0.1865], ["N", "2i", 0.3047, 0.4491, 0.4997], ["N", "2i", 0.4988, 0.0554, 0.7983]]}}, "notes_on_the_results": {"notes": ["Through its 1 O and 7 N, Y1 shares faces with 2 Ta, edges with 4 Y and 4 Ta, and corners with 6 Y and 2 Ta. Through their 3 O and 5 N, Y2 to Y4 each share faces with 2 Ta, edges with 4 Y and 4 Ta, and corners with 6 Y and 2 Ta. Through its 2 O and 4 N, each Ta shares faces with 2 Y, edges with 4 Y, and corners with 2 Y and 6 Ta (Ta–N/O–Ta 138 to 160°).", "Another structure of this formula, one built by analogy with a form of LaTaON₂, in space group P1, lies 11 meV per atom below the crystal. That structure has a formation energy of −2.245 eV per atom and 12.4 Å³ per atom, and is listed with 40 atoms in its primitive cell. On its own mesh of k-points, that structure's gap is 2.2 eV in r²SCAN.", "No moments survive from a start with parallel spins.", "The band gap is indirect, from the zone-boundary point k = (0, 0.5, 0.5) to Γ. The least direct gap lies at Γ. Here k is in the reciprocal axes of the conventional cell."]}, "run_times": {"relaxation_and_ground_state": ["The learned potential PET-MAD, first guess at the structure, which DFT may not use (40 atoms): 14 s on 4 vCPUs (Intel Xeon).", "r²SCAN single point, 3 runs (40 atoms): from 11 s (16 k-points) to 24 s (90 k-points) on 16 vCPUs (Intel Xeon), summing to 56 s.", "r²SCAN relaxation (40 atoms, 3×3×3 k-mesh, 7 steps): 28 s on 16 vCPUs (Intel Xeon).", "r²SCAN single point with band energies, 2 runs (40 atoms, 3×3×3 k-mesh): 39 s (bands at 38 k-points) and 44 s (bands at 88 k-points) on 16 vCPUs (Intel Xeon).", "r²SCAN+SOC single point with band energies (40 atoms, 16 k-points, bands at 12 k-points): 42 s on 16 vCPUs (Intel Xeon).", "Together these used 57 vCPU-minutes."]}}